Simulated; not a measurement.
{"formula": "LaScSe3", "space_group": "Pnma", "property": "electric field gradients and quadrupole couplings", "method": {"name": "r²SCAN+rVV10", "program": "dft", "known_error": "In our tests on 74 crystals, 83 quadrupole couplings of various elements lay typically 10% from the measured ones, and within 25% four times in five, though small ones can be far off."}, "notes": ["The gradients are for atoms at rest. Vzz is the tensor's principal value of largest size. A coupling is the size of eQVzz/h, for the isotope's tabulated quadrupole moment Q (Stone, IAEA, INDC(NDS)-0833, 2021). A site's number counts its element's sites in the structure's order."], "caution": "Some of these results are doubtful; see the notes after them.", "structure": {"cell": {"a": 8.43, "b": 4.096, "c": 14.088}, "sites": [["La", "4c", 0.0862, 0.25, 0.1735], ["Sc", "4c", 0.3401, 0.25, 0.9469], ["Se", "4c", 0.19, 0.25, 0.784], ["Se", "4c", 0.3433, 0.25, 0.514], ["Se", "4c", 0.4784, 0.25, 0.1152]], "relaxed_in": "r²SCAN+rVV10", "starting_structure": "a calculated one from the Alexandria database"}, "values": {"sites": {"La": {"Vzz_1e21_V_per_m2": -3.57, "asymmetry": 0.69, "isotope": "139La", "quadrupole_coupling_size_MHz": 17.8, "highest_NQR_line_MHz": 3.62}, "Sc": {"Vzz_1e21_V_per_m2": -1.76, "asymmetry": 0.74, "Vzz_axis": "towards a neighbouring Se", "isotope": "45Sc", "quadrupole_coupling_size_MHz": 9.38, "highest_NQR_line_MHz": 1.89}, "Se1": {"Vzz_1e21_V_per_m2": -8.0, "asymmetry": 0.91}, "Se2": {"Vzz_1e21_V_per_m2": -7.58, "asymmetry": 0.01}, "Se3": {"Vzz_1e21_V_per_m2": -2.01, "asymmetry": 0.36}}}, "ground_state": {"method": "r²SCAN+rVV10", "program": "dft", "energy_above_hull_meV_per_atom": 21, "magnetic_order": "none"}, "notes_on_the_results": {"notes": ["Where the asymmetry is near 1, Vzz's sign and axis say little.", "The remaining notes are on the crystal's structure and ground state.", "The crystal lies 21 meV per atom above another structure of this formula, one from our own calculations in space group Pnma too but with its atoms arranged differently.", "In r²SCAN+rVV10, a gap as narrow as this crystal's is often half the real one, or less."]}, "run_times": {"this_property": ["r²SCAN+rVV10 single point with electric field gradients (20 atoms, 84 k-points): 15 s on 16 vCPUs (AMD EPYC)."]}}